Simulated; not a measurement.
{"formula": "CsNaSnF6", "space_group": "Pbcn", "property": "relaxed structure and formation energy", "method": {"name": "r²SCAN", "program": "dft", "known_error": "On oxides and halides in our tests, it missed measured formation enthalpies by 0.07 eV per atom and volumes by 1% on average. Its competing phases and elements may have used any of our builds. Put on one zero, their energies agreed within 0.13 meV per atom in nine of ten, but about one magnetic run in fifty ended in another state."}, "notes": ["A learned potential took the relaxation's first steps, and DFT finished it. No distortion of lower symmetry was looked for, except any that an order of spins or orbitals brings, so the crystal may be unstable against one.", "The values with spin–orbit coupling rest on a further run, with no atom moved. All the others leave it out.", "The hull is built from a list of measured and predicted phases of these elements, in the same method. Most of those were relaxed by a learned potential and then loosely by DFT, which in a few left the potential's cell as it was.", "A label such as Cs1 counts that element's sites, in the structure's order.", "The formation energy is relative to bcc Cs, bcc Na, grey Sn and F₂ molecules.", "Our list of phases has no other structure of this formula, so none was compared.", "The gap of a halide in r²SCAN is typically 25 to 35% too narrow, by our tests."], "structure": {"cell": {"a": 8.306, "b": 13.383, "c": 11.128}, "sites": [["Cs", "4c", 0, 0.0679, 0.25], ["Cs", "4c", 0, 0.6136, 0.25], ["Na", "8d", 0.2482, 0.358, 0.0733], ["Sn", "8d", 0.2492, 0.3604, 0.4261], ["F", "8d", 0.0193, 0.3787, 0.4625], ["F", "8d", 0.0199, 0.1562, 0.8899], ["F", "8d", 0.2038, 0.0028, 0.9825], ["F", "8d", 0.2159, 0.2191, 0.3803], ["F", "8d", 0.2145, 0.414, 0.2625], ["F", "8d", 0.2205, 0.1888, 0.0931]], "relaxed_in": "r²SCAN", "before_relaxation": {"source": "a measured one from the Crystallography Open Database", "space_group": "Pbcn", "cell": {"a": 8.352, "b": 13.389, "c": 11.206}, "sites": [["Cs", "4c", 0, 0.0755, 0.25], ["Cs", "4c", 0, 0.6093, 0.25], ["Na", "8d", 0.2491, 0.3585, 0.0742], ["Sn", "8d", 0.2488, 0.3627, 0.4238], ["F", "8d", 0.0206, 0.3784, 0.454], ["F", "8d", 0.0231, 0.1516, 0.8945], ["F", "8d", 0.2104, 0.0016, 0.9787], ["F", "8d", 0.2204, 0.223, 0.3765], ["F", "8d", 0.2223, 0.4142, 0.2615], ["F", "8d", 0.2257, 0.1856, 0.0886]]}}, "values": {"formation_energy_eV_per_atom": -2.98, "energy_above_hull_meV_per_atom": 0, "cohesive_energy_eV_per_atom": 4.12, "band_gap_eV": 6.42, "gap_is_direct": true, "least_direct_gap_eV": 6.42, "density_g_per_cm3": 4.17, "volume_Å3_per_atom": 17.18, "magnetic_order": "none", "formation_energy_with_spin_orbit_eV_per_atom": -2.977, "band_gap_with_spin_orbit_eV": 6.42, "least_direct_gap_with_spin_orbit_eV": 6.42, "dimensions_of_bonding": 3, "is_polar": false, "nearest_neighbours_Å": {"Sn–F": 1.97, "Na–F": 2.22, "Cs–F": 3.0}, "neighbours": {"Cs1": "12 F at 3.00 to 3.53 Å [2 more F at 4.18 Å]", "Cs2": "10 F at 3.07 to 3.46 Å [4 more F at 3.90 to 3.94 Å]", "Na": "6 F at 2.22 to 2.40 Å [NaF₆ octahedron, angles 71 to 103°]", "Sn": "6 F (3 at 1.97, 2 at 1.98 and 1 at 1.99 Å) [SnF₆ octahedron, angles 87 to 95°]", "F1": "1 Sn at 1.97 Å, 1 Na at 2.27 Å and 1 Cs at 3.20 Å", "F2, F3 and F5": "1 Sn at 1.97 to 1.98 Å, 1 Na at 2.22 to 2.30 Å and 2 Cs at 3.14 to 3.53 Å", "F4 and F6": "1 Sn at 1.98 to 1.99 Å, 1 Na at 2.29 to 2.40 Å and 2 Cs at 3.00 to 3.11 Å"}, "shortest_distances_of_other_pairs_Å": {"Na–Sn": 3.35, "Cs–Sn": 3.99}, "lowest_mixture_of_other_formulas": [{"formula": "Cs2SnF6", "space_group": "P-3m1", "share_of_atoms": 0.5, "formation_energy_eV_per_atom": -3.016, "structure_is_from": "the Materials Project"}, {"formula": "Na2SnF6", "space_group": "P4_2/mnm", "share_of_atoms": 0.5, "formation_energy_eV_per_atom": -2.939, "structure_is_from": "the Materials Project"}], "energy_above_that_mixture_meV_per_atom": -2}, "measured": ["Measured at an unlisted temperature: a = 8.352 Å, b = 13.389 Å and c = 11.206 Å (Koordinatsionnaya Khimiya 18, 1139, 1992; COD 1534509). The relaxed volume is 1.3% smaller. In the measured cell, the relaxed fractional coordinates put every atom within 0.11 Å of its measured place.", "Measured: volume 17.40 Å³/atom (diffraction)."], "notes_on_the_results": {"notes": ["Through its 6 F, Na shares an edge with 1 Sn, and corners with 4 Sn. Through its 6 F, Sn shares an edge with 1 Na, and corners with 4 Na. That count leaves out Cs.", "The relaxed crystal is itself among the listed phases, one from the Materials Project, and the Materials Project or the COD lists a sample in its space group.", "No moments survive from a start with parallel spins.", "The band gap is direct, at Γ."]}, "run_times": {"relaxation_and_ground_state": ["The learned potential PET-MAD, first guess at the structure, which DFT may not use (72 atoms): 18 s on 4 vCPUs (AMD EPYC).", "r²SCAN single point, 3 runs (72 atoms): from 14 s (8 k-points) to 70 s (12 k-points, spin-polarised) on 16 vCPUs (Intel Xeon), summing to 1.8 min.", "r²SCAN relaxation (72 atoms, 12 k-points, 5 steps): 34 s on 16 vCPUs (Intel Xeon).", "r²SCAN single point with band energies, 2 runs (72 atoms, 12 k-points): 36 s (bands at 5 k-points) and 89 s (bands at 52 k-points) on 16 vCPUs (Intel Xeon).", "r²SCAN+SOC single point with band energies, 2 runs (72 atoms, 8 k-points, bands at 10 k-points): 2.2 to 2.8 min each on 16 vCPUs (Intel Xeon).", "Together these used 2.5 vCPU-hours."]}}